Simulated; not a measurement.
{"formula": "RbIF8", "space_group": "P4/nmm", "property": "electric field gradients and quadrupole couplings", "method": {"name": "r²SCAN", "program": "dft", "known_error": "In our tests on 74 crystals, 83 quadrupole couplings of various elements lay typically 10% from the measured ones, and within 25% four times in five, though small ones can be far off."}, "notes": ["The gradients are for atoms at rest. Vzz is the tensor's principal value of largest size. A coupling is the size of eQVzz/h, for the isotope's tabulated quadrupole moment Q (Stone, IAEA, INDC(NDS)-0833, 2021). A site's number counts its element's sites in the structure's order.", "Spin–orbit coupling is left out, which can move the gradients at and beside I. In our tests it moved some heavy elements' by next to nothing, and Bi's in Bi₂Se₃ by over half.", "The remaining notes are on the crystal's structure and ground state.", "The gap of a halide in r²SCAN is typically 25 to 35% too narrow, by our tests."], "structure": {"origin_choice": 2, "cell": {"a": 7.538, "c": 5.058}, "sites": [["Rb", "2a", 0.75, 0.25, 0], ["I", "2c", 0.25, 0.25, 0.3869], ["F", "8i", 0.25, 0.0356, 0.5878], ["F", "8j", 0.099, 0.099, 0.1788]], "relaxed_in": "r²SCAN", "starting_structure": "a guess, made by putting other elements into another crystal's structure, and relaxing or resizing it with learned potentials"}, "values": {"sites": {"Rb": {"Vzz_1e21_V_per_m2": 3.32, "asymmetry": 0.0, "isotope": "87Rb", "quadrupole_coupling_size_MHz": 10.7, "highest_NQR_line_MHz": 5.36}, "I": {"Vzz_1e21_V_per_m2": 3.08, "asymmetry": 0.0, "Vzz_axis": "along c", "isotope": "127I", "quadrupole_coupling_size_MHz": 51.3, "highest_NQR_line_MHz": 15.4}, "F1": {"Vzz_1e21_V_per_m2": 25.3, "asymmetry": 0.16}, "F2": {"Vzz_1e21_V_per_m2": 24.3, "asymmetry": 0.06}}}, "ground_state": {"method": "r²SCAN", "program": "dft", "energy_above_hull_meV_per_atom": 0, "magnetic_order": "none"}, "notes_on_the_results": {"notes": ["By Löwdin's projections, I's p orbital along the axis of Vzz holds 0.73 electrons, and the two across it 0.72 each on average. These counts move charge from anions to cations, so they compare only between sites with like neighbours, and to about 0.03 electron. In our tests an imbalance of under 0.2 electron followed the gradient poorly."]}, "run_times": {"this_property": ["r²SCAN single point with electric field gradients (20 atoms, 128 k-points): 25 s on 4 vCPUs (Intel Xeon).", "r²SCAN single point (20 atoms, 128 k-points): 36 s on 4 vCPUs (Intel Xeon).", "Together these used 4.1 vCPU-minutes."]}}